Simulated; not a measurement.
{"formula": "BiNiIO6", "space_group": "P-31c", "property": "lattice thermal conductivity", "of": {"temperature_K": 300}, "method": {"name": "the phonons' Boltzmann equation with three-phonon, four-phonon and isotope scattering but none by spins, and wave-like tunnelling between branches, on forces from r²SCAN", "program": "The DFT code, phono3py 4.13 and FourPhonon 1.3, with our own scripts for the force constants", "known_error": "In our test of r²SCAN near 300 K on 44 crystals that are bonded in three dimensions, it lay typically 13% above single crystals' measured values and 50% above polycrystals', and one in ten was off by a factor of 2. None of those was a metal or a magnet, or held hydrogen."}, "notes": ["The crystal is taken as perfectly ordered, and any mixing of its elements on one kind of site, as in a solid solution, would usually lower the conductivity, and greatly if their masses differ widely.", "The conductivity is a mean over directions, for the perfect lattice as it is at 0 K, whether or not that survives to this temperature.", "The force constants were fitted to the forces in 40 randomly displaced supercells, with Born charges found by perturbation theory with PBEsol+U, on the crystal as relaxed in that, with a U of 6.2 eV on Ni.", "The strongest bonds set the cubic forces' share, which says little of a loosely held atom.", "The carriers' medians are weighted by the heat that each mode carries, and that of the free path needn't be the product of the other two. These medians follow whichever modes still carry the heat, so more scattering can raise them.", "Branches are counted from the lowest at each wavevector.", "The phonons' mesh has 405 wavevectors, and a listed mode's share of the heat is that of all its equivalent wavevectors together. The modes nearest Γ also stand for the longer waves that the mesh misses, so their shares, and those of the lowest frequencies, depend on the mesh.", "Tunnelling between branches is in the conductivity, and is left out of the shares of the heat and of the medians.", "The heat capacity and the diffusivity too are the vibrations' alone.", "Wavevectors q are in the reciprocal axes of the conventional cell.", "The vibrations are calculated without spin–orbit coupling, which can shift them with such heavy atoms.", "The remaining notes are on the crystal's structure and ground state.", "With spin–orbit coupling a gap in r²SCAN is usually too narrow, so it needn't be nearer the real one than the gap without.", "r²SCAN can choose the wrong magnetic order, or give one to a crystal that really has none."], "caution": "The crystal's structure or ground state is in some doubt; see the notes after the results.", "values": {"conductivity_W_per_m_K": 4.8, "conductivity_by_axis_W_per_m_K": {"a": 5.0, "b": 5.0, "c": 4.3}, "isotopically_pure_conductivity_W_per_m_K": 4.8, "conductivity_in_100_nm_grains_W_per_m_K": 3.5, "conductivity_by_axis_within_one_100_nm_grain_W_per_m_K": {"a": 3.7, "b": 3.7, "c": 3.2}, "frequency_below_which_heat_is_carried_in_100_nm_grains_cm-1": {"50%": 73, "90%": 303}, "percent_of_heat_by_the_lowest_three_branches_in_100_nm_grains": 47, "lattice_thermal_diffusivity_mm2_per_s": 1.9, "isochoric_heat_capacity_MJ_per_m3_K": 2.48, "heat_carriers": {"median_free_path_nm": 23, "median_speed_km_per_s": 2.2, "median_lifetime_ps": 10, "percent_of_heat_capacity_that_carries_half_the_heat": 1.3}, "frequency_below_which_heat_is_carried_cm-1": {"50%": 57, "90%": 251}, "percent_of_heat_by_frequency_cm-1": {"0 to 50": 40, "50 to 100": 33, "100 to 150": 9, "150 to 200": 4, "200 to 250": 3, "250 to 300": 3, "300 to 350": 1, "350 to 400": 0, "400 to 450": 1, "over 450": 4}, "percent_of_heat_by_branch": {"1": 24, "2": 18, "3": 18, "4": 3, "5": 6, "6": 2, "7 to 54": 30}, "modes_that_carry_the_most_heat": [{"branch": 3, "at": "q = (1/9, 0, 0)", "equivalent_wavevectors": 6, "frequency_cm-1": 47, "speed_km_per_s": 5.4, "lifetime_ps": 21, "percent_of_heat": 6.9}, {"branch": 1, "at": "q = (1/9, 0, 1/5)", "equivalent_wavevectors": 12, "frequency_cm-1": 29, "speed_km_per_s": 2.6, "lifetime_ps": 55, "percent_of_heat": 6.8}, {"branch": 3, "at": "q = (1/9, 0, 1/5)", "equivalent_wavevectors": 12, "frequency_cm-1": 57, "speed_km_per_s": 4.7, "lifetime_ps": 12, "percent_of_heat": 5.2}, {"branch": 2, "at": "q = (1/9, 0, 1/5)", "equivalent_wavevectors": 12, "frequency_cm-1": 31, "speed_km_per_s": 3.1, "lifetime_ps": 26, "percent_of_heat": 4.7}, {"branch": 1, "at": "q = (1/9, 0, 0)", "equivalent_wavevectors": 6, "frequency_cm-1": 20, "speed_km_per_s": 2.2, "lifetime_ps": 66, "percent_of_heat": 3.8}, {"branch": 3, "at": "q = (0, 0, 1/5)", "equivalent_wavevectors": 2, "frequency_cm-1": 33, "speed_km_per_s": 4.8, "lifetime_ps": 34, "percent_of_heat": 2.6}, {"branch": 2, "at": "q = (1/9, 0, 0)", "equivalent_wavevectors": 6, "frequency_cm-1": 28, "speed_km_per_s": 3.2, "lifetime_ps": 18, "percent_of_heat": 2.1}, {"branch": 1, "at": "q = (1/9, 0, 2/5)", "equivalent_wavevectors": 12, "frequency_cm-1": 40, "speed_km_per_s": 2.3, "lifetime_ps": 26, "percent_of_heat": 2.0}], "heat_capacity_weighted_anharmonic_linewidth_percent_of_frequency": 1.5, "cubic_forces_at_classical_thermal_displacements_percent_of_harmonic": 14, "four_phonon_percent_of_heat_carrying_phonons_scattering": 7, "tunnelling_percent_of_conductivity": 7}, "structure": {"cell": {"a": 5.196, "c": 9.91}, "sites": [["Bi", "2b", 0, 0, 0], ["Ni", "2c", "1/3", "2/3", 0.25], ["I", "2d", "2/3", "1/3", 0.25], ["O", "12i", 0.0216, 0.3784, 0.6422]], "relaxed_in": "r²SCAN", "starting_structure": "a calculated one from the Alexandria database"}, "ground_state": {"method": "r²SCAN", "program": "dft", "energy_above_hull_meV_per_atom": 0, "magnetic_order": "antiferromagnetic"}, "notes_on_the_results": {"notes": ["The forces are those of the antiferromagnetic state that was calculated, at 0 K. Its spins then have less symmetry than the crystal, so the fit averages the force constants over their domains, and misses the harmonic forces by 0.7%. Heat that the spins carry is left out, and so is their scattering of phonons. That scattering would lower the lattice's part, above all where the spins are disordered. In our test at 300 K, MnF₂, MnO and MnTe, and NiO and Fe₂O₃ with a U, came out at 0.7 to 1.4 times their measured conductivities, but Cr₂O₃ at 3.4 times.", "The conductivity would be 8% higher without four-phonon scattering, and unchanged in the relaxation-time approximation.", "Our own correction for the longest sound waves, which phono3py's mesh samples poorly, gives 12% of the conductivity.", "The grains' walls are taken to scatter every phonon. The conductivity in grains includes 0.35 W/(m K) of tunnelling, which was calculated again with the walls' scattering added to the modes' widths. The values by axis within one grain include tunnelling.", "Tunnelling isn't calculated again for the mean values without four-phonon scattering and with one isotope of each element, but is held at 0.35 W/(m K).", "By the fitted force constants, the lowest optical mode at Γ is 75 cm⁻¹, moving the atoms mostly perpendicular to c, with 98% of its kinetic energy on Bi; and the lowest mode of the waves that double the cell, at M, is 43 cm⁻¹, moving the atoms mostly perpendicular to c, with 56% of its kinetic energy on Bi, 19% on I and 16% on O. A mode can be low because its atoms are heavy, so these shares needn't show which atom is held most loosely.", "A separate calculation of its harmonic spectrum, by frozen waves, found no imaginary mode at its own wavevectors.", "The remaining notes are on the crystal's structure and ground state.", "The ground state's band edges weren't searched for again with spin–orbit coupling, so its gap with that may be too wide.", "Without a U, the gap in r²SCAN of a compound with moments on an open d shell can be several times too narrow."]}, "run_times": {"this_property": ["Drawing of randomly displaced supercells: 2 s on 4 vCPUs (AMD EPYC).", "r²SCAN single point, 44 runs (spin-polarised): from 53 s (144 atoms, 4 k-points) to 5.8 min (180 atoms, 9 k-points) on 16 vCPUs (Intel Xeon), summing to 98 min.", "PBEsol+U single point, 2 runs (36 atoms, spin-polarised): 55 s (24 k-points) and 56 s (90 k-points) on 4 vCPUs.", "PBEsol+U relaxation (36 atoms, 24 k-points, spin-polarised, 5 steps): 46 s on 4 vCPUs (Intel Xeon 6975P-C).", "PBEsol+U single point with band energies, 2 runs (36 atoms, 90 k-points, spin-polarised): 4 s (bands at 46 k-points) and 5 s (bands at 75 k-points) on one H100 GPU.", "PBEsol+U single point with band energies (36 atoms, 90 k-points, bands at 10 k-points, spin-polarised): 3.2 min on 4 vCPUs (Intel Xeon Platinum 8488C).", "PBEsol+U DFPT permittivity and Born charges with their ground state (36 atoms, 45 k-points, 112-point k-mesh for the density and further k-points of its own for the field's response, spin-polarised): 23 s on one H100 GPU.", "phono3py and FourPhonon, phonon Boltzmann transport with three-phonon scattering and randomly sampled four-phonon processes, after a fit of force constants to given forces (18 atoms, 405 three-phonon q-points): 3.4 min on 16 vCPUs (AMD EPYC).", "Together these used 28 vCPU-hours and 32 s of an H100."]}}